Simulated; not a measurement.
{"formula": "Y2PI2", "space_group": "P-3m1", "property": "plasma frequency and Fermi velocity", "method": {"name": "r²SCAN+rVV10", "program": "The DFT code and BoltzTraP2 26.3.1", "known_error": "In our tests on 28 metals, its plasma frequencies missed the measured ones by 13% in the median and were mostly too high, most of all in the magnets Fe and FeSn, at 1.7 and 2.6 times the measured."}, "notes": ["BoltzTraP2 interpolated the bands from 362 irreducible k-points. The sums over the Fermi surface are at 300 K, without spin–orbit coupling. The plasma frequency is Drude's, unscreened. All electrons are taken to have one mean free path λ, which isn't calculated. Correlations that make electrons heavier are left out."], "values": {"plasma_frequency_eV": 3.11, "rms_fermi_velocity_1e5_m_per_s": 6.4, "resistivity_times_mean_free_path_1e-16_ohm_m2": 32.9, "lowest_plasma_frequency_eV": 0.6, "highest_plasma_frequency_eV": 3.79, "resistivity_times_mean_free_path_along_best_axis_1e-16_ohm_m2": 22.2, "resistivity_times_mean_free_path_along_worst_axis_1e-16_ohm_m2": 853}, "structure": {"cell": {"a": 4.089, "c": 10.541}, "sites": [["Y", "2d", "1/3", "2/3", 0.1409], ["P", "1a", 0, 0, 0], ["I", "2d", "1/3", "2/3", 0.6654]], "relaxed_in": "r²SCAN+rVV10", "starting_structure": "a calculated one from the Alexandria database"}, "ground_state": {"method": "r²SCAN+rVV10", "program": "dft", "energy_above_hull_meV_per_atom": 0, "magnetic_order": "none"}, "notes_on_the_results": {"notes": ["The plasma frequency is 3.79 eV in the ab plane and 0.60 along c, with a root mean square of 3.11. On their own k-mesh, these sums have 0.28 states per eV and atom at the Fermi level.", "The resistivity times λ is 22.2 × 10⁻¹⁶ Ω m² in the ab plane and 853 along c, with a harmonic mean of 32.9."]}, "run_times": {"this_property": ["r²SCAN+rVV10 single point with band energies (5 atoms, 400 k-points, bands at 69 k-points): 13 s on 4 vCPUs (Intel Xeon).", "r²SCAN+rVV10 single point with band energies, 4 runs (5 atoms, 400 k-points): from 6 s (bands at 183 k-points) to 14 s (bands at 320 k-points) on 16 vCPUs (Intel Xeon), summing to 43 s.", "BoltzTraP2, band interpolation and Boltzmann transport, 3 runs (5 atoms, 1 band): from 4 s (362 irreducible k-points) to 5 s (183 irreducible k-points) on 4 vCPUs (Intel Xeon), summing to 14 s.", "Together these used 13 vCPU-minutes."]}}